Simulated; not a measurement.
{"formula": "NaCo2Mo2O10H3", "space_group": "C2/m", "property": "a calculation that gave no result", "of": {"calculation": "a slab", "settings": {"faces": 3, "most_electrons": 3000, "hybrid_electrons": 1650, "states": true, "thickness": 12, "hybrid": true}, "face": "(1 1 -1)"}, "method": {"name": "a slab, for the crystal as relaxed in r²SCAN+U (U = 2.3 eV on Co and 2.7 eV on Mo)", "program": "dft"}, "notes": ["The remaining notes are on the crystal's structure and ground state.", "In our tests on oxides, the gap in r²SCAN with a U missed measured ones by 0.5 eV on average, and was about as often too wide as too narrow.", "r²SCAN+U can choose the wrong magnetic order, or give one to a crystal that really has none."], "structure": {"cell": {"a": 9.272, "b": 6.355, "c": 7.626, "beta": 115.71}, "sites": [["Na", "2a", 0, 0, 0], ["Co", "4f", 0.25, 0.25, 0.5], ["Mo", "4i", 0.4192, 0, 0.212], ["O", "4i", 0.1453, 0, 0.5812], ["O", "4i", 0.2617, 0, 0.9812], ["O", "4i", 0.3307, 0, 0.3832], ["O", "8j", 0.0398, 0.2742, 0.2409], ["H", "2c", 0, 0, 0.5], ["H", "4i", 0.178, 0, 0.7217]], "relaxed_in": "r²SCAN+U (U = 2.3 eV on Co and 2.7 eV on Mo)", "starting_structure": "a calculated one from the Open Quantum Materials Database"}, "ground_state": {"method": "r²SCAN+U", "program": "dft", "energy_above_hull_meV_per_atom": 0, "magnetic_order": "antiferromagnetic"}, "notes_on_the_results": {"notes": ["The slab of (1 1 -1) gave no values. A run needed more time or memory than it was given."]}, "run_times": {"this_calculation": ["The learned potential PET-OMat, first guess at the structure, which DFT may not use (36 atoms): 11 s on 4 vCPUs (AMD EPYC).", "The learned potential PET-OMat, screening and relaxations of candidate slabs, 6 runs: from 11 s (at most 96 atoms) to 21 min (at most 200 atoms, 9 faces) on 16 vCPUs, summing to 36 min.", "r²SCAN+U relaxation in a fixed cell, 6 runs (spin-polarised): from 60 s (36 atoms, 30 k-points, 7 steps) to 6.4 min (144 atoms, 6 k-points, cell with vacuum, 8 steps) on 16 vCPUs (AMD EPYC), summing to 20 min.", "r²SCAN+U single point, 11 runs (spin-polarised): from 13 s (36 atoms, 54 k-points) to 18 min (180 atoms, 9 k-points, cell with vacuum) on 16 vCPUs (AMD EPYC), summing to 32 min.", "r²SCAN+U single point with band energies, 4 runs (spin-polarised): from 10 s (36 atoms, 18 k-points, bands at 1 k-point) to 6.2 min (144 atoms, 6 k-points, bands at 17 k-points, cell with vacuum) on 16 vCPUs (AMD EPYC), summing to 13 min.", "HSE06 single point with band energies (36 atoms, 18 k-points, bands at 1 k-point, spin-polarised): 76 s on 16 vCPUs (AMD EPYC).", "HSE06 single point, unfinished (72 atoms, 4 k-points, spin-polarised, cell with vacuum): 20 h on 16 vCPUs (AMD EPYC).", "HSE06 single point, unfinished (108 atoms, 4 k-points, spin-polarised, cell with vacuum): 5.0 h on 32 vCPUs (AMD EPYC).", "r²SCAN+U single point, out of memory (180 atoms, 36 k-points, spin-polarised, cell with vacuum): 99 s on 32 vCPUs (AMD EPYC).", "Together these used 508 vCPU-hours."]}}